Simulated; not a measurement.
{"formula": "LiPu2Br6", "space_group": "P-31m", "property": "magnetic ground state among collinear orders", "method": {"name": "r²SCAN+rVV10", "program": "dft", "known_error": "On compounds of Ce, Yb and the actinides in our tests, it told rightly whether a magnet has a net moment or is an antiferromagnet in 29 of 41, and gave moments to 30 of 43 that have no magnetic order."}, "notes": ["The moments are spins alone, and a site's is that within a sphere whose radius is about 0.4 of its atom's shortest bond.", "The values with spin–orbit coupling rest on a further run, with no atom moved and the spins started along c. All the others leave it out. A small change in an actinide's spin doesn't show that the coupling matters little.", "The polarisation is averaged over about 0.1 eV.", "A partly filled 5f shell has several states in r²SCAN, and a calculation can end in one that is up to 0.1 eV per atom above the lowest, with another gap and another ranking of the magnetic orders. In our tests, r²SCAN's volumes for metals with moments on plutonium ran from 6% too small to 10% too large. In our tests, r²SCAN put plutonium's dihalides, Pu₂Cl₅ and Pu₂Br₅ 50 to 150 meV per atom below mixtures of the metal and the trihalide. That is doubtful, since a study of the phase diagram of Pu and PuCl₃ found no lower chloride (Los Alamos report LADC-5728).", "The moments on plutonium are the spins alone, without the orbital moment, which opposes the spin and is usually as large or larger. The real moments on plutonium, and their order, may be quite different, and in many such metals they vanish. With five 5f electrons plutonium's real moment is about 1 μB at most, and with six it is zero, so a larger spin here doesn't mean a larger real moment.", "Without a U, r²SCAN+rVV10 can turn an insulating oxide or halide with moments into a metal.", "r²SCAN+rVV10 can give a metal moments that are too large, or that the real one lacks, and can choose the wrong order."], "caution": "Some of these results are doubtful; see the notes after them.", "values": {"magnetic_order": "ferromagnetic", "kind_of_order_is_decided_in_this_method": false, "net_moment_μB_per_formula_unit": 11.0, "magnetisation_T": 0.44, "site_moments_μB": {"Pu": 5.19}, "spin_polarisation_at_fermi_level_percent": 100, "whole_band_gap_of_the_insulating_spin_eV": 5.18, "with_spin_orbit": {"sizes_of_spin_moments_μB": {"Pu": 5.02}, "net_spin_moment_μB_per_formula_unit": 10.72}, "without_it_on_the_same_k_points": {"sizes_of_spin_moments_μB": {"Pu": 5.19}, "net_spin_moment_μB_per_formula_unit": 11.0}, "list_of_orders_from_another_structure_or_filling": [{"order": "parallel spins", "energy_meV_per_magnetic_atom": 0}, {"order": "spins opposed in none of the Pu–Pu pairs at 4.21 Å, none at 4.23 Å and all at 6.23 Å", "energy_meV_per_magnetic_atom": 0.2}, {"order": "spins opposed in all of the Pu–Pu pairs at 4.21 Å, none at 4.23 Å and none at 6.23 Å", "energy_meV_per_magnetic_atom": 12.1}, {"order": "spins opposed in all of the Pu–Pu pairs at 4.21 Å, none at 4.23 Å and all at 6.23 Å", "energy_meV_per_magnetic_atom": 12.3}]}, "structure": {"cell": {"a": 7.312, "c": 6.232}, "sites": [["Li", "1a", 0, 0, 0], ["Pu", "2c", "1/3", "2/3", 0], ["Br", "6k", 0.319, 0, 0.2499]], "relaxed_in": "r²SCAN+rVV10", "starting_structure": "a calculated one from the Alexandria database"}, "ground_state": {"method": "r²SCAN+rVV10", "program": "dft", "energy_above_hull_meV_per_atom": 37}, "notes_on_the_results": {"notes": ["By their coarse meshes of k-points, the list's energies can be several meV off.", "The runs in the list of orders had another structure, spin state or filling of the orbitals than the ground state, so their energies don't measure the coupling of its spins.", "The magnetic order is undecided, since the lowest states are too close to rank with confidence. One of them has opposed spins and no net moment, and the values are for another.", "This is the lowest state found from 23 collinear starts. The list's distances and energies, per Pu, are from rougher runs with fewer k-points, on one structure close to the final one. With the two compared states relaxed and with the full k-points, the best other state lies 0.3 meV per Pu higher. The list leaves out further states, from +18.2 up.", "Parallel spins gain 76 meV per Pu on leaving the crystal's symmetry, under which the electrons share a degenerate level's orbitals equally. That comes from filling some of those orbitals rather than others, together with the distortion, and mostly from the filling if the atoms hardly move.", "Spin–orbit coupling, which the search of orders leaves out, splits an f shell's levels by itself, so the real crystal may gain nothing by distorting.", "A distortion to a lower symmetry strains the crystal by up to 0.4%, which is averaged out in the structure that is given.", "It is a half-metal, with its gap in the minority spin. DFT can miss strong correlation in the 5f bands of plutonium, so the real states at the Fermi level may be quite different."]}}